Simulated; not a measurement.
{"formula": "Ir2Zn3Sn2", "space_group": "P6_3/mmc", "property": "relaxed structure and formation energy", "method": {"name": "r²SCAN", "program": "dft", "known_error": "On alloys and other crystals with few anions or none in our tests, it missed measured formation enthalpies by 0.05 eV per atom and volumes by 1.5% on average. Its competing phases and elements may have used any of our builds. Put on one zero, their energies agreed within 0.13 meV per atom in nine of ten, but about one magnetic run in fifty ended in another state."}, "notes": ["A learned potential took the relaxation's first steps, and DFT finished it. No distortion of lower symmetry was looked for, except any that an order of spins or orbitals brings, so the crystal may be unstable against one.", "The values with spin–orbit coupling rest on a further run, with no atom moved. All the others leave it out.", "The hull is built from a list of measured and predicted phases of these elements, in the same method. Most of those were relaxed by a learned potential and then loosely by DFT, which in a few left the potential's cell as it was.", "In our tests the cohesive energies of 22 transition metals missed by 0.4 eV per atom on average, and a compound carries its elements' errors in proportion.", "The states at the Fermi level are averaged over about 0.1 eV.", "A label such as Ir1 counts that element's sites, in the structure's order.", "The formation energy is relative to fcc Ir, hcp Zn and grey Sn.", "Our list of phases has no other structure of this formula, so none was compared.", "r²SCAN puts grey tin, the reference for Sn, about 0.1 eV per atom too far below white tin, the metal (against the real difference in Mehl et al., arXiv:2010.07168). So a metal's formation energy can be about 0.1 eV too high for each Sn atom, as our fit to measured intermetallics also finds, with a wide scatter. That changes its energy above the hull only where elemental Sn is a competing phase."], "structure": {"cell": {"a": 4.288, "c": 15.52}, "sites": [["Ir", "2a", 0, 0, 0], ["Ir", "2c", "1/3", "2/3", 0.25], ["Zn", "2d", "1/3", "2/3", 0.75], ["Zn", "4e", 0, 0, 0.1682], ["Sn", "4f", "1/3", "2/3", 0.0731]], "relaxed_in": "r²SCAN", "before_relaxation": {"source": "a calculated one, made by putting other elements into a structure from the Materials Project or the Crystallography Open Database and relaxing it with the learned potential PET-OMat", "space_group": "P6_3/mmc", "cell": {"a": 4.325, "c": 15.777}, "sites": [["Ir", "2a", 0, 0, 0], ["Ir", "2c", "1/3", "2/3", 0.25], ["Zn", "2d", "1/3", "2/3", 0.75], ["Zn", "4e", 0, 0, 0.1677], ["Sn", "4f", "1/3", "2/3", 0.0735]]}}, "values": {"formation_energy_eV_per_atom": -0.278, "energy_above_hull_meV_per_atom": 7, "cohesive_energy_eV_per_atom": 3.88, "band_gap_eV": 0.0, "states_at_fermi_level_per_eV_per_atom": 0.41, "unenhanced_sommerfeld_coefficient_mJ_per_K2_per_mol_of_atoms": 0.97, "density_g_per_cm3": 10.99, "volume_Å3_per_atom": 17.65, "magnetic_order": "none", "formation_energy_with_spin_orbit_eV_per_atom": -0.27, "band_gap_with_spin_orbit_eV": 0.0, "states_at_fermi_level_with_spin_orbit_per_eV_per_atom": 0.41, "dimensions_of_bonding": 3, "is_polar": false, "nearest_neighbours_Å": {"Ir–Zn": 2.48, "Zn–Zn": 2.54, "Ir–Sn": 2.72}, "neighbours": {"Ir1": "2 Zn at 2.61 Å and 6 Sn at 2.72 Å", "Ir2": "9 Zn (3 at 2.48 and 6 at 2.78 Å) and 2 Sn at 2.75 Å", "Zn1": "3 Ir at 2.48 Å and 6 Zn at 2.78 Å", "Zn2": "4 Zn (1 at 2.54 and 3 at 2.78 Å), 4 Ir (1 at 2.61 and 3 at 2.78 Å) and 3 Sn at 2.88 Å", "Sn": "4 Ir (3 at 2.72 and 1 at 2.75 Å), 3 Zn at 2.88 Å and 3 Sn at 3.36 Å"}, "lowest_mixture_of_other_formulas": [{"formula": "IrSn2", "space_group": "Fm-3m", "share_of_atoms": 0.429, "formation_energy_eV_per_atom": -0.298, "structure_is_from": "the Materials Project"}, {"formula": "Ir3Zn10", "space_group": "Cm", "share_of_atoms": 0.429, "formation_energy_eV_per_atom": -0.266, "structure_is_by_analogy": true}, {"formula": "Ir4Zn9", "space_group": "I4/mmm", "share_of_atoms": 0.143, "formation_energy_eV_per_atom": -0.305, "structure_is_from": "our own calculations"}], "energy_above_that_mixture_meV_per_atom": 7}, "notes_on_the_results": {"notes": ["The relaxed crystal is itself among the listed phases, one built by analogy with a form of Pt₂Zn₃Sn₂.", "No lower state came from starting with parallel or opposed spins."]}, "run_times": {"relaxation_and_ground_state": ["The learned potential PET-MAD, first guess at the structure, which DFT may not use (14 atoms): 13 s on 4 vCPUs (AMD EPYC).", "r²SCAN single point, 7 runs (14 atoms): from 15 s (192 k-points, light settings) to 30 s (576 k-points) on 4 vCPUs (AMD EPYC), summing to 2.3 min.", "r²SCAN single point, 3 runs (spin-polarised, light settings): from 13 s (14 atoms, 192 k-points) to 18 s (28 atoms, 96 k-points) on 16 vCPUs (AMD EPYC), summing to 49 s.", "r²SCAN relaxation (14 atoms, 243 k-points, 5 steps): 10 s on 16 vCPUs (AMD EPYC).", "r²SCAN single point with band energies (14 atoms, 243 k-points, bands at 101 k-points): 12 s on 16 vCPUs (AMD EPYC).", "r²SCAN single point with density of states (14 atoms, 98 k-points, 784-point k-mesh for the density of states): 10 s on 16 vCPUs (AMD EPYC).", "r²SCAN+SOC single point with density of states (14 atoms, 98 k-points, 784-point k-mesh for the density of states): 24 s on 16 vCPUs (AMD EPYC).", "Together these used 38 vCPU-minutes."]}}